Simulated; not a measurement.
{"formula": "CdSnAsP", "space_group": "I2_12_12_1", "property": "point defect", "of": {"defect": "C on As's site"}, "method": {"name": "HSE06 supercell at one k-point, with the atoms held where r²SCAN+rVV10 left them after a search in PBEsol, and corrected for its size", "program": "VASP 6.6.1, with our DFT code for the band gap and the permittivities, and pydefect 0.10.1 for the correction", "known_error": "Only two deep acceptors' levels were checked, which were 0.06 and 0.13 eV deeper than measured."}, "notes": ["Charges from +1 to −1 were calculated, in a supercell of 48 atoms whose images lie 11.2 Å apart. There, at one mean-value k-point, away from Γ, VASP relaxed eight defect structures with PBEsol, and then, with r²SCAN+rVV10, the best at each charge that the defect held. A relaxation stops, often at its first step in the second functional, once it is predicted to gain under 4 meV more in the first or 8 meV in the second, and that gain is counted. One that runs out of steps may have up to 50 meV left. The size correction (after Kumagai and Oba) uses a static permittivity of 13.5 to 14.3 by axis, from our DFT code's perturbation theory with r²SCAN. That functional gives this crystal a direct gap of only 0.42 eV, so the permittivity is a rough one, from a coarse k-mesh that avoids the points of high symmetry.", "Only the nearest neighbours are listed, so longer bonds may be left out.", "A shallow level's depth isn't the hybrid's own, since the model takes its mass and permittivity from the study in r²SCAN."], "caution": "Some of these results are doubtful; see the notes after them.", "structure": {"cell": {"a": 5.967, "b": 6.04, "c": 11.78}, "sites": [["Cd", "4c", 0, 0.25, 0.1157], ["Sn", "4c", 0, 0.25, 0.6237], ["As", "4a", 0.2479, 0, 0.25], ["P", "4b", 0.25, 0.5122, 0]], "relaxed_in": "r²SCAN+rVV10", "starting_structure": "a calculated one, made by putting other elements into a structure from the Materials Project or the Crystallography Open Database and relaxing it with the learned potential PET-OMat"}, "values": {"host_band_gap_eV": 0.75, "stable_charges": [0, -1], "transition_levels": [{"charges": "0/-1", "above_valence_band_eV": 0.03, "below_conduction_band_eV": 0.72, "kind": "shallow acceptor"}]}, "ground_state": {"method": "r²SCAN+rVV10", "program": "our DFT code", "energy_above_hull_meV_per_atom": 4, "magnetic_order": "none"}, "notes_on_the_results": {"notes": ["VASP then ran HSE06 on three of the defect's structures and on the perfect cell, with the atoms held. Those are the states that were stable in r²SCAN or might become so, and the hybrid hasn't tested any other charge. The valence-band top is the perfect cell's highest level, moved by r²SCAN's step from its k-point to the true top, and the gap of 0.7 eV is HSE06's by our DFT code. These values leave out spin–orbit coupling, which narrows the ground state's gap by 0.04 eV.", "As the Fermi level rises through the gap, the defect's charge goes from 0 to −1. (0/−1) is shallow: no deeper state of its hole was found, and a hydrogen-like model with a calculated band mass of 0.38 free-electron masses binds it by roughly 0.027 eV. No positive state was found to be stable in the gap (though the crossing (+1/−1) lies only 0.08 eV inside the valence band).", "Counting from the valence-band top, the study from r²SCAN+rVV10's energies, in the same gap, has (0/−1) shallow, about 0.027 eV from the valence-band top by a hydrogen-like model.", "At a charge of −1, it has 2 Sn at 2.16 Å and 2 Cd at 2.26 Å, where As had 2 Sn at 2.60 Å and 2 Cd at 2.64 Å.", "In HSE06 some of the charge is in a band at a charge of 0, so that state is left out.", "These further numbers aren't settled. A state at a charge of 0 isn't counted, since some of the charge is in a band. If it is counted, then by HSE06's own states, at +1, 0 and −1, (0/−1) lies 0.11 eV above the valence-band top. The energy of so spread a hole depends on the cell. At its one k-point, the perfect crystal's highest filled level lies 0.14 eV below the valence-band top, and the hole gains up to 0.10 eV by exchange with itself.", "Another form of this crystal is 2 meV per atom lower, so this one may be unstable to a distortion that this supercell can't hold.", "The remaining notes are on the crystal's structure and ground state.", "In r²SCAN+rVV10, a gap as narrow as this crystal's is often half the real one, or less."]}, "run_times": {"this_property": ["Our DFT code, r²SCAN single point, 2 runs (8 atoms): 11 s (48 k-points) and 15 s (200 k-points) on 4 vCPUs (AMD EPYC).", "Our DFT code, r²SCAN single point with band energies (8 atoms, 135 k-points, bands at 115 k-points): 12 s on 16 vCPUs (AMD EPYC).", "Our DFT code, r²SCAN single point with band energies, 2 runs (8 atoms, bands at 4 k-points): 9 s (5×5×5 k-mesh) and 16 s (135 k-points) on 4 vCPUs (AMD EPYC).", "Our DFT code, HSE06 single point (8 atoms, 75 k-points): 52 s on 16 vCPUs (AMD EPYC).", "Our DFT code, r²SCAN DFPT permittivity and Born charges with their ground state (8 atoms, 48 k-points): 4.8 min on 4 vCPUs (AMD EPYC).", "Our DFT code, r²SCAN DFPT Γ-point phonons with their ground state (8 atoms, 48 k-points): 12 min on 16 vCPUs (AMD EPYC).", "pydefect, finite-size charge corrections, 9 runs: 2 s each on 4 vCPUs (AMD EPYC), summing to 18 s.", "Its runs, timed or not, include those on the perfect crystal, and the semilocal search for the defect's structures."]}}